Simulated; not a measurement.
{"formula": "Cr2Cu3Sb4", "space_group": "P6_3/mmc", "property": "relaxed structure and formation energy", "method": {"name": "r²SCAN", "program": "dft", "known_error": "On magnetic metals in our tests, it missed measured formation enthalpies by 0.08 eV per atom and volumes by 2% on average. Its competing phases and elements may have used any of our builds. Put on one zero, their energies agreed within 0.13 meV per atom in nine of ten, but about one magnetic run in fifty ended in another state."}, "notes": ["A learned potential took the relaxation's first steps, and DFT finished it. No distortion of lower symmetry was looked for, except any that an order of spins or orbitals brings, so the crystal may be unstable against one.", "The values with spin–orbit coupling rest on a further run, with no atom moved and the spins started along c. All the others leave it out.", "The hull is built from a list of measured and predicted phases of these elements, in the same method. Most of those were relaxed by a learned potential and then loosely by DFT, which in a few left the potential's cell as it was.", "In our tests the cohesive energies of 22 transition metals missed by 0.4 eV per atom on average, and a compound carries its elements' errors in proportion.", "The states at the Fermi level are averaged over about 0.1 eV.", "A label such as Cr1 counts that element's sites, in the structure's order.", "Our list of phases has no other structure of this formula, so none was compared.", "r²SCAN puts the magnetic metals Cr, Fe and Co too low in energy beside many of their compounds, so one that has been made can seem unstable, most of all where that element is among its competing phases. In our tests, the formation energies of CoSb, Co₂P, Zr₂Co, HfCo₂, FeGe, FeSi and Cr₃Si lay about 0.1 to 0.2 eV per atom above measured ones, but those of Pt's alloys with Cr or Fe (CrPt₃, FePt, FePt₃ and Fe₃Pt) lay about as far below.", "r²SCAN can give a metal moments that are too large, or that the real one lacks, and can choose the wrong order."], "caution": "Some of these results are doubtful; see the notes after them.", "structure": {"cell": {"a": 8.508, "c": 5.309}, "sites": [["Cr", "2a", 0, 0, 0], ["Cr", "2c", "1/3", "2/3", 0.25], ["Cu", "6g", 0.5, 0, 0], ["Sb", "2d", "1/3", "2/3", 0.75], ["Sb", "6h", 0.1561, 0.3122, 0.25]], "relaxed_in": "r²SCAN", "before_relaxation": {"source": "a guess, made by putting other elements into another crystal's structure, and relaxing or resizing it with learned potentials", "space_group": "P6_3/mmc", "cell": {"a": 8.489, "c": 5.363}, "sites": [["Cr", "2a", 0, 0, 0], ["Cr", "2c", "1/3", "2/3", 0.25], ["Cu", "6g", 0.5, 0, 0], ["Sb", "2d", "1/3", "2/3", 0.75], ["Sb", "6h", 0.1554, 0.3108, 0.25]]}}, "values": {"formation_energy_eV_per_atom": 0.043, "energy_above_hull_meV_per_atom": 109, "cohesive_energy_eV_per_atom": 3.16, "band_gap_eV": 0.0, "states_at_fermi_level_per_eV_per_atom": 0.41, "unenhanced_sommerfeld_coefficient_mJ_per_K2_per_mol_of_atoms": 0.96, "density_g_per_cm3": 7.8, "volume_Å3_per_atom": 18.49, "magnetic_order": "antiferromagnetic", "kind_of_order_is_decided_in_this_method": true, "net_moment_μB_per_formula_unit": 0.0, "formation_energy_with_spin_orbit_eV_per_atom": 0.046, "band_gap_with_spin_orbit_eV": 0.0, "states_at_fermi_level_with_spin_orbit_per_eV_per_atom": 0.41, "dimensions_of_bonding": 3, "is_polar": false, "nearest_neighbours_Å": {"Cr–Sb": 2.61, "Cr–Cr": 2.65, "Cu–Cu": 2.65}, "neighbours": {"Cr1": "2 Cr at 2.65 Å and 6 Sb at 2.66 Å", "Cr2": "5 Sb (3 at 2.61 and 2 at 2.65 Å) and 6 Cu at 2.79 Å", "Cu": "2 Cu at 2.65 Å, 6 Sb (2 at 2.79 and 4 at 2.86 Å) and 2 Cr at 2.79 Å", "Sb1": "2 Cr at 2.65 Å and 6 Cu at 2.79 Å", "Sb2": "3 Cr (1 at 2.61 and 2 at 2.66 Å) and 4 Cu at 2.86 Å"}, "shortest_distances_of_other_pairs_Å": {"Sb–Sb": 3.51}, "lowest_mixture_of_other_formulas": [{"formula": "CrSb", "space_group": "P6_3/mmc", "share_of_atoms": 0.444, "formation_energy_eV_per_atom": -0.147, "structure_is_from": "the Materials Project"}, {"formula": "Cu", "share_of_atoms": 0.333}, {"formula": "Sb", "share_of_atoms": 0.222}], "energy_above_that_mixture_meV_per_atom": 109}, "notes_on_the_results": {"notes": ["The formation energy is relative to antiferromagnetic bcc Cr, fcc Cu and rhombohedral Sb.", "The relaxed crystal is itself among the listed phases, one built by analogy with a form of V₂Cu₃Sb₄.", "A non-collinear magnetic order, of which none was calculated, is likely to be lower.", "In its magnetic order, a distortion shifts atoms by up to 0.07 Å, which is averaged out in the structure that is given."]}, "run_times": {"relaxation_and_ground_state": ["The learned potential PET-OMat, first guess at the structure, which DFT may not use (18 atoms): 6 s on 4 vCPUs (AMD EPYC).", "r²SCAN single point, 2 runs (18 atoms): 22 s (175 k-points, light settings) and 26 s (45 k-points, spin-polarised) on 4 vCPUs (Intel Xeon).", "r²SCAN single point, 15 runs (spin-polarised): from 10 s (18 atoms, 175 k-points, light settings) to 83 s (36 atoms, 126 k-points, light settings) on 16 vCPUs, summing to 9.8 min.", "r²SCAN relaxation, 6 runs (spin-polarised): from 32 s (18 atoms, 175 k-points, 5 steps) to 2.6 min (36 atoms, 100 k-points, 6 steps) on 16 vCPUs, summing to 9.0 min.", "r²SCAN single point with band energies (36 atoms, 144 k-points, bands at 78 k-points, spin-polarised): 2.6 min on 16 vCPUs (AMD EPYC).", "r²SCAN single point with density of states (36 atoms, 36 k-points, 288-point k-mesh for the density of states, spin-polarised): 82 s on 16 vCPUs (Intel Xeon).", "r²SCAN+SOC single point with density of states (36 atoms, 36 k-points, 288-point k-mesh for the density of states): 5.0 min on 16 vCPUs (Intel Xeon).", "Together these used 7.5 vCPU-hours."]}}